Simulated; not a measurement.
{"formula": "C6H16O4SSn", "space_group": "P-1", "property": "Seebeck coefficient against doping and temperature", "of": {"carriers": "holes"}, "method": {"name": "Boltzmann equation at a constant relaxation time, on HSE06's bands with spin–orbit coupling, as our own script fitted them to its levels and r²SCAN's", "program": "The DFT code and BoltzTraP2 26.3.1", "known_error": "In our only tests with gaps over 1 eV in r²SCAN, on three oxides and TiCoSb, whose gaps reach 2.2 eV, it fell short of all 14 measured coefficients, typically by a third."}, "notes": ["BoltzTraP2 interpolated the bands from 183 k-points that symmetry leaves distinct, and misses further points near the edges by about 1 meV.", "Each mass is that of one parabolic band with as many holes and the same conductivity or Seebeck coefficient.", "The values without an axis are for grains of all orientations side by side. In so low a symmetry the axes are the conductivity's principal ones, which are found anew at each doping and temperature.", "While one sign of carrier conducts, the coefficient depends on how the relaxation time changes with energy, and not on its length. The second set of values has scattering in proportion to the density of states, which in doped crystals missed measurements by more, nearly always falling short, and sometimes had the wrong sign.", "The highest power factor is sought among the dopings of 10¹⁷ to 10²¹ per cm³ that give the coefficient the carriers' own sign, and leave the Fermi level within 0.5 eV of the gap.", "Doping only moves the Fermi level in the static crystal's bands, which is crude at 10²¹ per cm³. Phonon drag and polarons are left out, and whether the crystal can be so doped or so heated isn't calculated.", "The remaining notes are on the crystal's structure and ground state.", "The gap in r²SCAN+rVV10 is typically 20 to 30% too narrow, by our tests."], "caution": "Some of these results are doubtful; see the notes after them.", "values": {"net_doping_per_cm3": [1e+18, 1e+19, 1e+20, 1e+21], "seebeck_coefficient_microvolt_per_K": {"300 K": [703, 505, 306, 110], "600 K": [752, 553, 354, 154], "900 K": [772, 574, 375, 173]}, "seebeck_coefficient_with_scattering_by_density_of_states_microvolt_per_K": {"300 K": [685, 487, 290, 96], "600 K": [748, 549, 351, 157], "900 K": [793, 594, 396, 204]}, "seebeck_coefficient_by_axis_microvolt_per_K": {"best conducting": {"300 K": [712, 514, 315, 115], "600 K": [754, 556, 357, 155], "900 K": [774, 576, 377, 174]}, "second": {"300 K": [686, 488, 290, 115], "600 K": [757, 558, 361, 166], "900 K": [775, 577, 378, 175]}, "third": {"300 K": [677, 478, 278, 71], "600 K": [722, 524, 325, 123], "900 K": [754, 556, 358, 159]}}, "conductivity_over_relaxation_time_1e18_per_ohm_m_s": {"300 K": [0.0052, 0.052, 0.51, 4.4], "600 K": [0.0037, 0.037, 0.37, 3.3], "900 K": [0.0029, 0.029, 0.29, 2.6]}, "conductivity_over_relaxation_time_by_axis_1e18_per_ohm_m_s": {"best conducting": {"300 K": [0.011, 0.11, 1.1, 10], "600 K": [0.0084, 0.084, 0.83, 7.4], "900 K": [0.0065, 0.065, 0.65, 5.8]}, "second": {"300 K": [0.0025, 0.025, 0.24, 1.8], "600 K": [0.0017, 0.017, 0.17, 1.5], "900 K": [0.0014, 0.014, 0.14, 1.2]}, "third": {"300 K": [0.002, 0.02, 0.19, 1.3], "600 K": [0.0011, 0.011, 0.11, 0.84], "900 K": [0.00076, 0.0076, 0.075, 0.62]}}, "fermi_level_below_the_valence_band_top_eV": {"300 K": [-0.16, -0.1, -0.04, 0.04], "600 K": [-0.37, -0.25, -0.13, 0.01], "900 K": [-0.59, -0.41, -0.23, -0.03]}, "conductivity_mass_in_electron_masses": {"300 K": [5.4, 5.4, 5.5, 6.5], "600 K": [7.5, 7.5, 7.6, 8.6], "900 K": [9.7, 9.7, 9.9, 11]}, "seebeck_mass_in_electron_masses": {"300 K": [5.1, 5.1, 5.0, 4.1], "600 K": [3.7, 3.7, 3.6, 3.2], "900 K": [2.9, 2.9, 2.9, 2.5]}, "highest_power_factor_over_relaxation_time_1e10_W_per_m_K2_s": {"300 K": 6.8, "600 K": 8.2, "900 K": 7.8}, "doping_at_that_power_factor_per_cm3": {"300 K": 4e+20, "600 K": 7e+20, "900 K": 8e+20}, "seebeck_coefficient_at_that_power_factor_microvolt_per_K": {"300 K": 184, "600 K": 191, "900 K": 197}, "gap_of_these_bands_eV": 6.17}, "structure": {"cell": {"a": 7.405, "b": 8.246, "c": 8.753, "alpha": 76.55, "beta": 89.25, "gamma": 88.69}, "sites": [["Sn", "2i", 0.0039, 0.2131, 0.4764], ["H", "2i", 0.0189, 0.8466, 0.8662], ["H", "2i", 0.025, 0.066, 0.8396], ["H", "2i", 0.2326, 0.4144, 0.0274], ["H", "2i", 0.2461, 0.7778, 0.3022], ["H", "2i", 0.25, 0.2232, 0.9664], ["H", "2i", 0.303, 0.6261, 0.4772], ["H", "2i", 0.2856, 0.1922, 0.2889], ["H", "2i", 0.2856, 0.3896, 0.3396], ["H", "2i", 0.3048, 0.9239, 0.9701], ["H", "2i", 0.342, 0.8417, 0.4658], ["H", "2i", 0.3588, 0.0537, 0.7831], ["H", "2i", 0.3458, 0.8343, 0.8077], ["H", "2i", 0.3636, 0.2073, 0.4777], ["H", "2i", 0.4506, 0.5445, 0.8142], ["H", "2i", 0.4633, 0.3585, 0.747], ["H", "2i", 0.4466, 0.6367, 0.0686], ["C", "2i", 0.0875, 0.9588, 0.8038], ["C", "2i", 0.2546, 0.7532, 0.4295], ["C", "2i", 0.262, 0.3584, 0.9281], ["C", "2i", 0.2681, 0.2563, 0.3841], ["C", "2i", 0.2866, 0.9424, 0.8434], ["C", "2i", 0.443, 0.4091, 0.8506], ["O", "2i", 0.062, 0.9795, 0.6384], ["O", "2i", 0.0916, 0.6104, 0.7552], ["O", "2i", 0.0866, 0.634, 0.1252], ["O", "2i", 0.122, 0.3603, 0.6559], ["S", "2i", 0.0805, 0.426, 0.7966]], "relaxed_in": "r²SCAN+rVV10", "starting_structure": "a measured one from the Crystallography Open Database"}, "ground_state": {"method": "r²SCAN+rVV10", "program": "dft", "energy_above_hull_meV_per_atom": 148, "magnetic_order": "none"}, "notes_on_the_results": {"notes": ["The holes are so heavy that they may hop rather than move in bands, which the calculation assumes.", "The bands are r²SCAN's, corrected by a fit to HSE06's own levels at 48 k-points. Near the edges the fit misses a point that is left out of it by about 10 meV, on average.", "The bands have a gap of 6.17 eV, against a gap of 5.21 eV in r²SCAN with spin–orbit coupling.", "Within 0.3 eV of their top, the valence bands have maxima at the zone-boundary point k = (0.5, 0.5, 0) (one valley) and at the zone-boundary point k = (0, 0.5, 0) (one valley, 0.11 eV lower). Here k is in the reciprocal axes of the conventional cell. Near the valence band's top the fit misses one of HSE06's own levels by 30 meV, so a valley there may be only the fit's, and the holes' masses and coefficients may be well off. Valleys with a barrier of under 15 meV between them count as one."]}, "run_times": {"this_property": ["r²SCAN single point, 2 runs (56 atoms): 7 s (18 k-points) and 19 s (80 k-points) on 16 vCPUs (AMD EPYC).", "r²SCAN single point with band energies, 3 runs (56 atoms, 18 k-points): from 12 s (bands at 29 k-points) to 34 s (bands at 107 k-points) on 16 vCPUs (AMD EPYC), summing to 58 s.", "r²SCAN+SOC single point with band energies, 5 runs (56 atoms, 18 k-points): from 32 s (bands at 6 k-points) to 2.0 min (bands at 81 k-points) on 16 vCPUs (Intel Xeon), summing to 6.2 min.", "Gaussian-process model of a hybrid's correction to the bands, 4 runs: 1 s each on 4 vCPUs (AMD EPYC), summing to 4 s.", "HSE06+SOC single point with band energies, 4 runs (56 atoms, 8 k-points, light settings): from 2.0 min (bands at 9 k-points) to 4.0 min (bands at 12 k-points) on 32 vCPUs (Intel Xeon), summing to 11 min.", "BoltzTraP2, band interpolation and Boltzmann transport (56 atoms, 11 bands, 183 irreducible k-points): 3 s on 4 vCPUs (AMD EPYC).", "BoltzTraP2, band interpolation and search for valleys (56 atoms, 11 bands, 183 irreducible k-points): 2 s on 4 vCPUs (AMD EPYC).", "Together these used 7.8 vCPU-hours."]}}